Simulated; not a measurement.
{"formula": "Sr2SnS3F2", "space_group": "Pnma", "property": "relaxed structure and ground state", "method": {"name": "RPBE", "program": "dft", "in_general": "The crystal is relaxed with density functional theory in a plane-wave PAW code, using RPBE, a GGA functional, with spin. DFT starts from a learned potential's guess (PET-MAD or PET-OMat) where that lies near the starting structure, and from the starting structure too where the guess goes far. A few collinear magnetic orders are tried wherever a moment survives, and the relaxation keeps the starting symmetry unless such an order lowers it. All this is at 0 K, for perfectly ordered crystals, without zero-point energy, spin–orbit coupling, a Hubbard U or long-range dispersion forces."}, "structure": {"cell": {"a": 6.119, "b": 19.368, "c": 6.184}, "sites": [["Sr", "8d", 0.2471, 0.0734, -0.0016], ["Sn", "4c", 0.3401, 0.25, 0.5765], ["S", "4c", 0.2444, 0.25, -0.0317], ["S", "8d", 0.2552, 0.6342, -0.016], ["F", "8d", 0.0013, 0.5001, 0.252]], "relaxed_in": "RPBE", "starting_structure": "a measured one from the Crystallography Open Database", "before_relaxation": {"space_group": "Pnma", "cell": {"a": 5.936, "b": 18.842, "c": 5.949}, "sites": [["Sr", "8d", 0.247, 0.0736, 0.002], ["Sn", "4c", 0.335, 0.25, 0.553], ["S", "4c", 0.245, 0.25, 0.001], ["S", "8d", 0.246, 0.6338, 0.006], ["F", "8d", 0.027, 0.503, 0.232]]}}, "values": {"volume_Å3_per_atom": 22.9, "density_g_per_cm3": 3.88, "formation_energy_eV_per_atom": -2.083, "band_gap_eV": 2.16, "least_direct_gap_eV": 2.16, "magnetic_order": "none"}, "measured": ["Measured at an unlisted temperature: a = 5.936 Å, b = 18.842 Å and c = 5.949 Å (Inorganic Chemistry 45, 917, 2006; COD 4343867). The relaxed volume is 10.2% larger. In the measured cell, the relaxed fractional coordinates put every atom within 0.21 Å of its measured place."], "notes_on_the_results": {"notes": ["Relaxed Sr₂SnS₃F₂: space group Pnma, 32 atoms in the primitive cell, 22.90 Å³ per atom, 3.88 g/cm³", "Neighbours: Sr has 4 F (2 at 2.59, 1 at 2.60 and 1 at 2.61 Å) and 5 S at 3.23 to 3.43 Å [1 more S at 4.02 Å]. Sn has 4 S (2 at 2.39 and 2 at 2.49 Å) [SnS₄, with angles of 100, 102, 110 and 140°]. S1 has 2 Sn at 2.49 Å (97° apart) and 2 Sr at 3.43 Å. S2 has 1 Sn at 2.39 Å and 4 Sr at 3.23 to 3.39 Å. F has 4 Sr (2 at 2.59, 1 at 2.60 and 1 at 2.61 Å). The shortest Sn–Sn distance is 3.74 Å.", "DFT ends in this structure both from the starting structure and from a learned potential's guess.", "Formation energy: −2.083 eV per atom, from fcc Sr (space group Fm-3m, ferromagnetic in RPBE, unlike the real metal), grey Sn (space group Fd-3m), orthorhombic S₈ (space group Fddd) and F₂ molecules.", "Magnetism: no moments survive from a start with parallel spins.", "Band gap (RPBE): 2.16 eV, direct, at Γ."]}, "run_times": {"this_calculation": ["The learned potential PET-MAD, first guess at the structure, which DFT may not use (32 atoms): 13 s on 4 vCPUs (Intel Xeon).", "RPBE single point, 3 runs (32 atoms): from 26 s (16 k-points, spin-polarised) to 27 s (50 k-points) on 4 vCPUs (AMD EPYC), summing to 80 s.", "RPBE relaxation (32 atoms, 16 k-points, 7 steps): 11 s on 16 vCPUs (AMD EPYC).", "RPBE relaxation (32 atoms, 12 k-points, 6 steps): 24 s on 4 vCPUs (AMD EPYC).", "RPBE single point with band energies (32 atoms, 12 k-points, bands at 48 k-points): 18 s on 16 vCPUs (AMD EPYC).", "RPBE single point with band energies (32 atoms, 12 k-points, bands at 4 k-points): 15 s on 4 vCPUs (AMD EPYC).", "Together these used 17 vCPU-minutes."]}}